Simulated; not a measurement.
{"material": "amorphous Nb₄₁Ti₃₈Ta₂₁ oxide", "family": "optical oxide films and glasses", "design": {"base": "Nb", "second": "Ti", "second_percent": 38, "third": "Ta", "third_percent": 21, "fourth": null, "fourth_percent": 0}, "nominal_atomic_percent": {"Nb": 12.39, "O": 69.79, "Ta": 6.34, "Ti": 11.48}, "method": "One cell of this glass, which learned potentials quenched from the melt and DFT then relaxed. One cell's values scatter about the glass's. Springs kept the hot anions from pairing. So fast a quench leaves more disorder than a real glass has, and the composition may really crystallise or unmix. VASP then calculated the cells in r²SCAN+rVV10 at one k-point, without spin. A cell counts as relaxed if no force is over 0.15 eV/Å. A learned potential proposes how the ions follow a strain or a field, and directions in which it slides are pinned. That can leave one cell's modulus a fifth too high. The moduli are Voigt's averages, an upper bound. Neighbours are counted within 1.32 times the cation's usual distance to its three nearest anions, and their means are over the cations. The mean bond length averages each kind of bond's median. The formation energy is from the elements' crystals and molecules, whose runs had their own cutoff and k-meshes, with no correction. The electrons' responses are plain r²SCAN's. The spectrum is of independent electrons on a finer mesh, with the empty bands raised by HSE06's shift. Tauc's line is fitted where α is 30,000 to 200,000 per cm, and no gap is given where it ends well below the cells' lowest transitions. The index is at 633 nm, from ε∞ in a finite field, with that spectrum's dispersion.", "check_against_measurements": {"summary": "Against measurements on dense films and bulk glasses of oxides and oxynitrides, this method's mean error, and its root-mean-square error in a change, were: density 1% low and 5% (45 cases); Young's modulus 18% low and 21% (29 cases); index 1% high and 3% (34 cases); dielectric constant κ 3% low and 37% (76 cases); Tauc gap 13% low and 23% (31 cases, and 1 with no value). Over amorphous materials of all sorts, they were 1% high and 2% for 50 bond lengths, and 1% high and 13% for 53 coordination numbers. No formation energy or thermal conductivity was compared.", "properties": {"density": {"bar": "met", "least_change_taken_as_resolved": "12%"}, "Young's modulus": {"bar": "missed, with an error in a change of 21% (23% among films), against a bar of 11% and 64% for predicting no change", "least_change_taken_as_resolved": "26%"}, "refractive index": {"bar": "missed, with an error in a change of 4.1% among films, against a bar of 3.5% and 19% for predicting no change", "least_change_taken_as_resolved": "7%"}, "dielectric constant κ": {"bar": "missed, with an error in a change of 37% (45% among films), against a bar of 15% and 90% for predicting no change", "least_change_taken_as_resolved": "57%"}, "Tauc gap": {"bar": "missed, with an error in a change of 23%, against a bar of 9% and 39% for predicting no change", "least_change_taken_as_resolved": "26%"}, "mean bond length": {"bar": "missed, with an error in a change of 2.7% among films, against a bar of 2% and 22% for predicting no change", "least_change_taken_as_resolved": "4%"}, "mean coordination number": {"bar": "missed, with an error in a change of 13% (15% among films), against a bar of 10% and 69% for predicting no change", "least_change_taken_as_resolved": "17%"}}}, "atoms_in_the_cell": {"Nb": 12, "O": 69, "Ta": 6, "Ti": 12}, "density_g_per_cm3": 5.127, "youngs_modulus_gpa": 93.544, "mean_coordination": 5.733, "mean_bond_length_angstrom": 1.959, "formation_energy_ev_per_atom": -3.049, "static_dielectric_constant": 25.166, "refractive_index": 2.297, "tauc_gap_ev": 4.107, "bulk_modulus_gpa": 79.591, "shear_modulus_gpa": 35.865, "electronic_dielectric_constant": 4.992, "hse06_gap_between_levels_at_gamma_ev": 4.201, "failures": [], "structure_from_the_learned_potential": {"cubic_cell_side_angstrom": 10.875, "positions_angstrom": {"Nb": [[0.236, 8.02, 4.831], [4.004, 8.776, 5.429], [8.6, 1.511, 0.993], [6.344, 1.524, 5.947], [5.034, 2.169, 0.154], [1.072, 5.949, 9.556], [5.653, 10.498, 8.585], [2.936, 0.831, 6.908], [7.339, 9.485, 5.41], [1.534, 1.017, 1.359], [7.008, 8.364, 1.793], [1.641, 8.267, 1.396]], "O": [[6.697, 5.929, 5.128], [6.782, 10.645, 6.952], [9.674, 0.695, 10.481], [0.504, 1.024, 3.005], [7.435, 8.733, 3.692], [1.049, 8.921, 3.078], [0.244, 8.069, 6.667], [5.535, 7.631, 0.85], [9.507, 7.11, 4.312], [8.793, 1.99, 2.819], [2.789, 0.106, 2.62], [6.136, 3.038, 9.536], [5.384, 10.724, 4.729], [2.336, 6.738, 2.133], [2.076, 6.105, 7.931], [9.262, 5.032, 2.381], [1.497, 4.86, 0.366], [10.076, 5.399, 10.564], [2.651, 4.557, 5.187], [6.871, 1.35, 0.541], [7.028, 4.205, 3.181], [1.314, 4.061, 8.953], [5.45, 2.655, 4.77], [10.077, 1.959, 5.304], [1.433, 0.157, 7.732], [0.402, 2.633, 0.986], [0.424, 4.131, 6.572], [4.665, 0.703, 9.908], [8.259, 8.574, 0.476], [0.864, 4.464, 2.825], [4.865, 8.751, 9.085], [5.97, 10.011, 1.895], [3.993, 10.036, 7.01], [8.252, 7.628, 8.586], [4.437, 4.781, 7.38], [10.471, 6.799, 8.7], [6.572, 5.825, 8.017], [2.149, 9.228, 5.289], [5.041, 1.64, 2.286], [10.285, 9.687, 9.113], [2.165, 7.336, 10.297], [4.221, 8.861, 3.605], [3.928, 6.965, 5.851], [2.731, 2.632, 7.387], [5.83, 3.804, 1.124], [3.816, 3.492, 9.934], [1.35, 6.65, 4.521], [3.075, 2.128, 0.9], [4.413, 5.974, 10.015], [9.206, 10.562, 1.82], [5.01, 1.413, 7.308], [7.354, 6.513, 2.286], [9.048, 4.475, 5.205], [1.423, 1.439, 10.032], [3.906, 4.469, 2.958], [7.876, 0.422, 4.815], [8.784, 8.928, 6.339], [10.142, 1.932, 8.031], [7.23, 5.479, 10.469], [10.773, 8.022, 0.694], [5.967, 8.267, 6.17], [3.284, 9.068, 0.754], [8.734, 3.418, 0.625], [7.682, 2.571, 6.611], [2.457, 0.963, 5.15], [8.934, 4.537, 8.038], [0.892, 10.27, 0.707], [7.096, 10.342, 9.489], [10.618, 10.171, 4.696]], "Ta": [[4.16, 7.804, 10.487], [9.63, 3.249, 6.67], [8.645, 5.896, 9.231], [5.376, 4.678, 9.051], [8.301, 5.622, 4.013], [2.28, 4.435, 6.961]], "Ti": [[1.477, 10.609, 4.089], [9.832, 9.653, 0.363], [5.629, 6.352, 6.451], [5.307, 3.399, 3.043], [2.044, 3.236, 10.435], [2.275, 5.298, 3.456], [10.641, 4.344, 1.298], [9.582, 0.86, 4.023], [7.483, 4.703, 1.339], [9.776, 8.43, 7.908], [0.091, 0.694, 8.979], [4.747, 10.695, 2.981]]}}, "structure_relaxed_by_dft": {"cubic_cell_side_angstrom": 10.79, "positions_angstrom": {"Nb": [[0.142, 8.018, 4.782], [3.911, 8.792, 5.312], [8.433, 1.379, 0.855], [6.358, 1.609, 6.02], [4.917, 1.973, 0.083], [1.074, 6.168, 9.768], [5.509, 10.286, 8.403], [2.855, 0.976, 6.772], [7.217, 9.431, 5.244], [1.301, 0.93, 1.1], [7.407, 8.326, 1.568], [2.047, 8.357, 1.598]], "O": [[6.564, 5.98, 5.157], [6.724, 10.63, 6.906], [9.989, 0.697, 10.753], [0.315, 0.951, 2.802], [7.44, 8.595, 3.627], [0.872, 8.869, 3.048], [0.272, 7.952, 6.649], [6.064, 7.805, 0.345], [9.426, 7.011, 4.174], [8.491, 1.571, 2.668], [2.556, 10.689, 2.402], [6.039, 2.893, 9.407], [5.269, 10.299, 4.523], [2.56, 6.747, 2.272], [2.025, 6.294, 8.098], [9.086, 4.712, 2.463], [1.595, 5.014, 0.55], [10.002, 5.371, 10.618], [2.656, 4.683, 5.315], [6.717, 1.117, 0.316], [6.798, 4.245, 3.189], [1.308, 4.249, 9.053], [5.427, 2.455, 4.652], [9.955, 2.185, 5.277], [1.335, 0.263, 7.578], [0.442, 2.805, 0.955], [0.421, 4.267, 6.664], [4.487, 0.55, 9.731], [8.599, 7.774, 10.777], [0.845, 4.541, 2.987], [4.69, 8.502, 8.718], [6.14, 9.775, 1.895], [3.869, 10.054, 6.85], [8.165, 7.558, 8.12], [4.336, 4.895, 7.553], [10.369, 7.077, 8.954], [6.505, 5.814, 8.08], [2.049, 9.275, 5.219], [4.918, 1.406, 2.154], [10.067, 9.728, 9.005], [2.375, 7.498, 10.414], [3.831, 8.696, 3.421], [3.886, 6.997, 5.837], [2.632, 2.733, 7.38], [5.773, 3.588, 1.112], [3.8, 3.456, 9.975], [1.321, 6.714, 4.512], [2.917, 1.975, 0.885], [4.44, 5.869, 10.289], [8.862, 9.716, 1.456], [4.882, 1.464, 7.224], [7.415, 6.483, 2.171], [8.878, 4.58, 5.301], [1.394, 1.559, 9.862], [3.78, 4.238, 2.979], [7.773, 0.514, 4.857], [8.786, 8.938, 6.073], [9.912, 1.978, 8.037], [7.103, 5.329, 10.416], [0.283, 7.683, 0.781], [5.912, 8.296, 6.196], [3.787, 9.058, 0.907], [8.481, 3.214, 0.538], [7.55, 2.763, 6.721], [2.419, 1.095, 4.98], [8.969, 4.71, 8.162], [1.08, 9.963, 0.415], [6.876, 9.975, 9.409], [10.494, 10.254, 4.72]], "Ta": [[4.364, 7.756, 10.371], [9.543, 3.463, 6.776], [8.531, 6.121, 9.314], [5.398, 4.635, 9.193], [8.112, 5.615, 4.009], [2.301, 4.611, 7.119]], "Ti": [[1.442, 10.605, 3.965], [10.003, 9.064, 0.142], [5.568, 6.433, 6.543], [5.194, 3.205, 2.973], [2.008, 3.359, 10.491], [2.31, 5.301, 3.57], [10.627, 4.447, 1.422], [9.517, 0.962, 4.136], [7.399, 4.548, 1.351], [9.681, 8.462, 7.703], [0.067, 0.753, 8.878], [4.672, 10.318, 2.686]]}}, "run_times": ["melt and quench on the learned potential PET-MAD-S 1.6 (with VASP's single points, to correct its pressure), 6 runs (96 to 103 atoms): 7,765 to 8,963 s each on 4 vCPUs (AMD EPYC).", "r²SCAN+rVV10 relaxation in VASP, 6 runs (96 to 103 atoms): 558 to 3,158 s each on 16 vCPUs (AMD EPYC, Intel Xeon).", "r²SCAN response to a field in VASP, 4 runs (96 to 103 atoms): 1,750 to 3,308 s each on 16 vCPUs (AMD EPYC, Intel Xeon).", "r²SCAN+rVV10 force constants in VASP, 4 runs (96 to 103 atoms): 674 to 1,172 s each on 16 vCPUs (AMD EPYC).", "r²SCAN+rVV10 elastic constants in VASP, 6 runs (96 to 103 atoms): 904 to 1,468 s each on 16 vCPUs (AMD EPYC, Intel Xeon).", "HSE06 levels in VASP, 4 runs (96 to 103 atoms): 231 to 361 s each on 16 vCPUs (AMD EPYC, Intel Xeon).", "r²SCAN optical spectrum in VASP, 4 runs (96 to 103 atoms): 672 to 1,043 s each on 16 vCPUs (AMD EPYC, Intel Xeon)."]}